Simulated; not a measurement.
{"formula": "Na3VO4·3H2O", "space_group": "R3", "property": "electronic permittivity and Born charges", "method": {"name": "HSE06 perturbation theory, with the ions held, on the structure from r²SCAN", "program": "dft", "known_error": "In our tests of HSE06 on 19 crystals without moments, the electronic permittivity was typically 2% from the measured one, and at worst 35% too low, but no tested crystal was molecular or hydrogen-bonded."}, "notes": ["The indices and the reflectance, at normal incidence, hold well below the gap and above the vibrations, and the polarisability is by Clausius and Mossotti's relation. A single permittivity is a mean over directions, and the single index and the reflectance follow from the mean electronic permittivity. The principal indices are listed lowest first, and the birefringence is their spread.", "Tensors have x along a and y in the plane of a and b, and a Born tensor is that of the atom at its site's listed position, with a row for each direction of the field. An element's sites are numbered in the structure's order.", "The structure's stability wasn't tested in HSE06.", "The remaining notes are on the crystal's structure and ground state.", "In a chromate or an alkali metal's vanadate, the gap in r²SCAN can be too wide, as four were by 15 to 23% in our tests."], "structure": {"cell": {"a": 8.438, "c": 7.711}, "sites": [["Na", "9b", 0.0188, 0.2317, 0], ["V", "3a", 0, 0, 0.5888], ["O", "3a", 0, 0, 0.8089], ["O", "9b", 0.0831, 0.2171, 0.5048], ["O", "9b", 0.1243, 0.6891, 0.8624], ["H", "9b", 0.0145, 0.6748, 0.1863], ["H", "9b", 0.0371, 0.8336, 0.3049]], "relaxed_in": "r²SCAN", "starting_structure": "a calculated one from the Materials Project"}, "values": {"electronic_permittivity": 2.58, "refractive_index": 1.61, "principal_refractive_indices": [1.595, 1.595, 1.627], "birefringence": 0.032, "reflectance_below_the_gap": 0.054, "electronic_polarisability_Å3_per_formula_unit": 13.0, "electronic_permittivity_tensor": [[2.54, 0, 0], [0, 2.54, 0], [0, 0, 2.65]], "born_charges_e": [{"site": "Na", "mean": 1.14, "tensor": [[1.16, 0.09, 0.1], [0, 1.12, 0.04], [-0.04, 0.18, 1.14]]}, {"site": "V", "mean": 3.26, "tensor": [[3.2, 0.29, 0], [-0.29, 3.2, 0], [0, 0, 3.39]]}, {"site": "O1", "mean": -1.68, "tensor": [[-0.97, 0.01, 0], [-0.01, -0.97, 0], [0, 0, -3.11]]}, {"site": "O2", "mean": -1.73, "tensor": [[-1.2, -0.09, 0.12], [0.01, -2.62, 0.81], [0.05, 0.7, -1.36]]}, {"site": "O3", "mean": -1.18, "tensor": [[-1.27, 0, -0.4], [-0.26, -0.97, -0.03], [-0.24, 0.16, -1.32]]}, {"site": "H1", "mean": 0.62, "tensor": [[1.02, -0.51, -0.12], [-0.21, 0.5, 0.06], [-0.04, 0.07, 0.33]]}, {"site": "H2", "mean": 0.62, "tensor": [[0.22, -0.08, -0.24], [0.06, 0.54, 0.46], [0.09, 0.41, 1.11]]}]}, "ground_state": {"method": "r²SCAN", "program": "dft", "energy_above_hull_meV_per_atom": 0, "magnetic_order": "none"}, "run_times": {"this_property": ["HSE06 single point (17 atoms, 3×3×3 k-mesh): 10 s on 16 vCPUs (AMD EPYC).", "HSE06 DFPT permittivity and Born charges with their ground state (17 atoms, 3×3×3 k-mesh, further k-points of its own for the field's response): 38 s on 16 vCPUs (AMD EPYC).", "Together these used 13 vCPU-minutes."]}}